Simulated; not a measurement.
{"property": "binding energies and charge levels of a defect pair", "host": "rhombohedral LaAlO₃", "formula": "LaAlO3", "space_group": "R-3c", "defect": "Ca on a site of La next to Hf on a site of Al", "symbol": "Ca_La–Hf_Al", "method": "The defects' values and the gaps are calculated by DFT, and not measured. The main ones are the hybrid HSE06's, with PBE0's and r²SCAN's beside them where those were obtained. The program is the DFT code, a plane-wave PAW code, at 420 eV, with one mean-value k-point in each supercell. In every functional the cell is held at r²SCAN's lattice, and the host's sites and the distances between them are r²SCAN's. At each charge r²SCAN relaxed many starts in the small cell (sites, bonds made or broken, spins and random moves), and the best of those in the main cell. HSE06 then relaxed the best few at the charges that might be stable, with further starts where a carrier might settle on one atom. PBE0, whose gap is wider, relaxed HSE06's lowest states again. Charged cells have Kumagai and Oba's correction (Phys. Rev. B 89, 195205), by our own code, with the static permittivity. Band edges are the perfect crystal's in the same functional, a hybrid's from a coarse mesh plus r²SCAN's change to a fine one, and they aren't shifted to the measured gap. A hybrid's band edges have the atoms where its own relaxed perfect supercell has them. As a check of the size, r²SCAN's lowest structures were relaxed again in the large cell. There is no spin–orbit coupling, dispersion term or vibrational energy. Each run's spin is collinear and fixed. Open shells with no net spin were tried only on dangling bonds in a covalent crystal, or where some moments had turned over by themselves. Holes on separate anions were mostly tried only with parallel spins, so their net spin is undecided.", "known_error": "Against 60 measured levels of pairs, most of them in Si and none a deep one in an oxide, this method's HSE06 missed by 0.09 eV on average and by at most 0.42, so close levels or spins may be in the wrong order, and 14 of the 60 came out metastable or at or beyond a band's edge. Against 18 measured binding energies HSE06 missed by 0.21 eV on average and by at most 0.74, nearly always binding too strongly. Other functionals' values weren't checked against measurements. Levels in wide-gap oxides and nitrides are probably less sure, since they move with the share of exact exchange. The large cell moved about 95% of r²SCAN's levels and bindings by 0.09 eV or less, though it tends to move a layered host's further. Searching 61 defects again, with three times the random moves, found a lower state in HSE06 for 5 of them, by 0.2 to 0.5 eV, and at 7 of 183 stable charges.", "definitions": "The two parts are nearest neighbours of their kinds of site, and an interstitial lies beside its partner or on an atom beside it. A binding energy is the separate parts' energy less the pair's, so it's positive where they attract. At a fixed charge the parts share it in the cheapest way that their counted states allow, which may leave a hole (h⁺) or an electron (e⁻) to the crystal. At a given Fermi level each has its own stable charge, and electrons come and go at that level. A neutral defect is the lowest of its neutral state and its charged ones with their carriers given to the crystal, at the band's edge or self-trapped. Each charge has the lowest sites, shape and spin that were found for it, so a level may join states on unlike sites. Levels are thermodynamic. Stable charges, structures and unlabelled values are HSE06's. A level at or just beyond an edge is of a localised state, and may lie inside the real gap, above all where HSE06's is too narrow. Another functional's values are for the same charges, from its own valence band, and may lie outside its own gap. They're left out where no such state was obtained in it, or its lowest isn't counted. A state isn't counted if a carrier has over 30% of its weight spread on the far half of the atoms, so shallow, hydrogen-like levels are missing, and such a donor or acceptor shows as charged across the gap. Nor is one in which the host breaks down at an extreme charge, by joining its anions with more holes than the parts bring or by further atoms leaving their sites, though most that have a milder charge's shape do count, as do most pairs with v_O at +2. Such states weren't searched in full. A state's energy is its cell's less the perfect cell's, with its electrons exchanged at the valence band's top and no reservoir for its atoms. Its nearest atoms are in Å from its middle. An atom's moment is the spin in its share of the cell, which can be a neighbour's dangling bond's. A small v is a vacancy.", "notes_with_values_in_HSE06_unless_they_name_another_method": ["Some of these results are doubtful; see the notes after them."], "band_gap_eV": {"HSE06": 5.46, "PBE0": 6.2, "r2SCAN": 4.4}, "binding_energies": {"at_fixed_charge": [{"reaction": "Ca_La(0) + Hf_Al(+1) → Ca_La–Hf_Al(+1)", "binding_eV": {"HSE06": 0.15, "PBE0": 0.16}}, {"reaction": "Ca_La(-1) + Hf_Al(+1) → Ca_La–Hf_Al(0)", "binding_eV": {"HSE06": 0.24, "PBE0": 0.24, "r2SCAN": 0.25, "r2SCAN_in_the_large_cell": 0.25}}], "by_fermi_level_in_HSE06": [{"fermi_level": "the valence band's top", "reaction": "Ca_La(+1) + Hf_Al(+1) + e⁻ → Ca_La–Hf_Al(+1)", "binding_eV": {"HSE06": 0.02}}, {"fermi_level": "mid-gap", "reaction": "Ca_La(-1) + Hf_Al(+1) → Ca_La–Hf_Al(0)", "binding_eV": {"HSE06": 0.24}}, {"fermi_level": "the conduction band's bottom", "reaction": "Ca_La(-1) + Hf_Al(+1) → Ca_La–Hf_Al(0)", "binding_eV": {"HSE06": 0.24}}], "between_neutral_defects_in_HSE06": {"binding_eV": {"HSE06": 5.44}, "with_their_carriers_in_the_crystal": ["Hf_Al(+1)"]}}, "stable_charges_in_HSE06": [1, 0], "charge_transition_levels": [{"transition": "(+1/0)", "above_valence_band_eV": {"HSE06": 0.18, "PBE0": 0.55}, "below_conduction_band_in_HSE06_eV": 5.28}], "parts_alone": {"Ca_La": {"stable_charges_in_HSE06": [1, 0, -1], "charge_transition_levels": [{"transition": "(+1/0)", "above_valence_band_eV": {"HSE06": 0.13, "PBE0": 0.49}, "below_conduction_band_in_HSE06_eV": 5.33}, {"transition": "(0/-1)", "above_valence_band_eV": {"HSE06": 0.27, "PBE0": 0.63}, "below_conduction_band_in_HSE06_eV": 5.2}]}, "Hf_Al": {"stable_charges_in_HSE06": [1], "charge_transition_levels": []}}, "states": [{"method": "HSE06", "charge": 2, "stable_for_fermi_levels_eV": null, "net_spin_μB": 2, "structure": "One Hf lies on a 6-fold site of Al, with 6 O at 2.00 to 2.04 Å. One Ca lies on a 12-fold site of La, with 11 O at 2.38 to 3.01 Å. Those two atoms are 3.36 Å apart. Its largest moments, in μB, are 0.61 on O, 0.56 on O, 0.22 on O and 0.12 on O.", "energy_eV": {"HSE06": -10745.856}, "of_which_Kumagai_Oba_correction_eV": 0.409}, {"method": "HSE06", "charge": 1, "stable_for_fermi_levels_eV": [0.0, 0.18], "net_spin_μB": 1, "structure": "One Hf lies on a 6-fold site of Al, with 6 O at 2.00 to 2.04 Å. One Ca lies on a 12-fold site of La, with 11 O at 2.36 to 2.81 Å. Those two atoms are 3.37 Å apart. Its largest moments, in μB, are 0.43 on O and 0.40 on O.", "energy_eV": {"HSE06": -10745.875}, "of_which_Kumagai_Oba_correction_eV": 0.146, "nearest_atoms": ["Hf -0.05 1.60 -0.53", "Ca 0.05 -1.60 0.53", "O 1.20 0.59 0.66", "O -0.31 -0.02 -1.68", "O -1.64 1.14 0.62", "O 0.22 3.30 0.56", "O 1.51 2.19 -1.69", "O -1.31 2.65 -1.74", "O 1.22 -3.65 0.56", "O -2.49 -1.41 0.58", "O 1.40 -2.11 -1.66", "O -1.30 -0.63 2.59", "O -0.19 -3.05 2.78", "O -1.32 -2.47 -1.68", "O -1.48 -3.91 0.58", "O 1.45 -0.89 2.81", "O 2.86 -1.48 0.55", "Al 2.63 -3.02 -0.53", "Al -0.04 -4.54 1.63", "Al -0.06 -1.51 -2.74", "Al 2.65 0.04 1.67", "Al -2.69 -3.05 -0.55", "Al -0.02 -1.51 3.81", "La -0.03 1.65 2.80", "La -2.80 0.07 -1.70", "La -0.04 1.63 -3.91"], "next_state_found": {"method": "HSE06", "higher_by_eV": {"HSE06": 0.1}, "net_spin_μB": 1, "structure": "One Hf lies on a 6-fold site of Al, with 6 O at 2.00 to 2.05 Å. One Ca lies on a 12-fold site of La, with 12 O at 2.43 to 2.99 Å. Those two atoms are 3.31 Å apart. Its largest moments, in μB, are 0.53 on O and 0.21 on O."}}, {"method": "HSE06", "charge": 0, "stable_for_fermi_levels_eV": [0.18, 5.46], "net_spin_μB": 0, "structure": "One Hf lies on a 6-fold site of Al, with 6 O at 2.00 to 2.05 Å. One Ca lies on a 12-fold site of La, with 12 O at 2.42 to 3.09 Å. Those two atoms are 3.40 Å apart.", "energy_eV": {"HSE06": -10745.696}, "of_which_Kumagai_Oba_correction_eV": 0, "nearest_atoms": ["Hf 0.01 1.60 -0.58", "Ca -0.01 -1.60 0.58", "O -0.01 -0.20 -1.46", "O 1.35 0.98 0.78", "O -1.53 1.09 0.61", "O 1.52 2.20 -1.79", "O -1.30 2.34 -1.94", "O 0.02 3.44 0.31", "O 1.29 -3.64 0.53", "O -1.26 -0.74 2.56", "O -1.40 -3.72 0.62", "O -2.68 -1.34 0.33", "O 1.46 -0.85 2.72", "O 0.00 -3.12 2.84", "O 2.71 -1.34 0.34", "O -1.31 -2.46 -1.78", "O 1.44 -2.37 -1.87", "Al 0.01 -4.53 1.58", "Al 0.01 -1.46 3.76", "Al -2.66 -3.01 -0.59", "Al 2.67 -3.01 -0.58", "Al -2.70 0.07 1.62", "Al 0.01 -1.51 -2.77", "Al 2.71 0.07 1.63", "La -2.74 0.03 -1.70", "La -0.01 1.63 2.78"]}], "search": {"charges_tried": [-2, -1, 0, 1, 2], "r2SCAN_relaxations_in_the_small_cell": 188, "r2SCAN_relaxations_in_the_main_cell": 7, "HSE06_relaxations": 9}, "host_crystal": {"lattice": "relaxed in r²SCAN", "primitive_cell_Å": ["-2.6840 1.5496 4.3700", "-2.6840 -1.5496 -4.3700", "0.0000 -3.0992 4.3700"], "atoms_Å": ["La -2.6840 -1.5496 -1.0925", "La -2.6840 -1.5496 5.4625", "Al 0.0000 0.0000 0.0000", "Al -2.6840 -1.5496 2.1850", "O -2.8458 0.0000 3.2775", "O -2.5221 -3.0992 1.0925", "O -3.9450 -2.4646 3.2775", "O -1.4229 -0.6346 1.0925", "O -1.2610 -2.1842 3.2775", "O -4.1069 -0.9150 1.0925"], "static_permittivity_in_r2SCAN_xx_yy_zz": [25.7, 25.7, 28.8], "supercells": {"small": {"atoms": 80, "nearest_image_Å": 10.7}, "main": {"atoms": 160, "nearest_image_Å": 13.1, "matrix": [[-1, 1, -1], [-1, 1, 3], [3, 1, -1]], "k_point": [0.23, -0.23, -0.25]}, "large": {"atoms": 330, "nearest_image_Å": 16.1}}}, "notes_on_the_results": {"notes_with_values_in_HSE06_unless_they_name_another_method": ["No state of Ca_La–Hf_Al(-1) was found, as each relaxation that ended had changed it into other defects or distorted the whole cell."]}, "run_times": ["search of many r²SCAN relaxations, four at a time, in the small cell, 8 runs (80 atoms): 502 to 1,106 s each on 16 vCPUs (AMD EPYC).", "r²SCAN relaxation, in the main cell, 8 runs: 46 to 304 s each on 8 vCPUs (AMD EPYC).", "HSE06 band edges, in the primitive cell (10 atoms): 12 s on 32 vCPUs (AMD EPYC).", "r²SCAN band edges, in the primitive cell, 2 runs (10 atoms): 6 to 11 s each on 32 vCPUs (AMD EPYC).", "HSE06 relaxation, in the main cell, 10 runs: 6 to 49 s each on one H100.", "r²SCAN relaxation, in the large cell, 2 runs: 5 to 10 s each on one H100.", "PBE0 relaxation, in the main cell, 4 runs: 6 to 27 s each on one H100.", "PBE0 band edges, in the primitive cell (10 atoms): 12 s on 32 vCPUs (AMD EPYC).", "HSE06 band edges, in the primitive cell (10 atoms): 35 s on 16 vCPUs (Intel Xeon).", "PBE0 band edges, in the primitive cell (10 atoms): 26 s on 16 vCPUs (Intel Xeon)."]}